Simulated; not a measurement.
{"formula": "Au6AlGe", "space_group": "I4/mmm", "property": "optical response and colour of a metal", "method": {"name": "r²SCAN", "program": "dft", "known_error": "In our tests on 21 metals, its reflectance near 633 nm missed the measured one by 4 percentage points in the median, but by 19 to 28 in copper, TiN and AuAl₂, and in an earlier test by 38 in VN."}, "notes": ["The spectrum is that of independent particles, without local fields or spin–orbit coupling. The free electrons' damping isn't calculated, but taken as 0.1 eV. The transitions between bands are smeared by 0.1 eV, and their lifetimes, which would smooth peaks and dips, are left out.", "A reflectance is a flat surface's at normal incidence, and the colour is that of its mirror reflection in daylight. They and ε are means over polarisations. The film is free-standing and has that mean ε, and the sunlight is AM1.5G. The sphere is far smaller than the wavelength, and a value for a range is a mean over photon energy.", "r²SCAN puts the filled d bands of Au too high, so any transitions from them begin too low, in a true metal by some tenths of an eV.", "The lowest plasmon is taken as the first energy at which ε₁ rises through zero with an ε₂ under 2, or under 5 if that zero is sharp."], "structure": {"cell": {"a": 5.014, "c": 11.169}, "sites": [["Au", "4e", 0, 0, 0.2411], ["Au", "8g", 0, 0.5, 0.1225], ["Al", "2a", 0, 0, 0], ["Ge", "2b", 0, 0, 0.5]], "relaxed_in": "r²SCAN", "starting_structure": "a calculated one from the Alexandria database"}, "values": {"unscreened_plasma_energy_of_free_electrons_eV": 6.45, "least_unscreened_plasma_energy_over_polarisations_eV": 5.89, "polarisation_of_plasmon_and_onset": "across c", "lowest_plasmon_eV": null, "interband_onset_eV": null, "reflectance_percent": {"450 nm": 58, "550 nm": 66, "633 nm": 68, "650 nm": 68}, "permittivity_at_633_nm": {"ε1": -13, "ε2": 23}, "interband_ε2": {"0.5 eV": 80, "0.75 eV": 39, "1 eV": 30, "1.25 eV": 31, "1.5 eV": 26, "2 eV": 21, "3 eV": 13, "5 eV": 5.6}, "plasmonic_quality_−ε1/ε2_at_633_nm": 0.59, "colour_CIELAB": {"L*": 85, "a*": 0, "b*": 6, "C*": 6}, "sunlight_absorbed_by_an_opaque_piece_percent": 30, "daylight_through_a_10_nm_film_percent": 22, "width_of_hyperbolic_range_eV": 0.0, "absorption_of_a_small_sphere_in_water_um2_per_um3": {"400 to 700 nm": 15, "700 to 1350 nm": 4.1}, "mean_interband_ε2_from_800_to_2500_nm": 37}, "ground_state": {"method": "r²SCAN", "program": "dft", "energy_above_hull_meV_per_atom": 92, "magnetic_order": "none"}, "notes_on_the_results": {"notes": ["The free electrons' plasma energy is 6.45 eV (6.7 across c and 5.9 along c). The plasmon is given for light polarised across c, where the crystal conducts best. That polarisation's ε₁ first rises through zero at 10.12 eV, but with an ε₂ of 2.3 that is too damped to count as a plasmon. With such a loss a zero counts only if its width is under a fifth of its energy, and this one's width is 5.99 eV. That polarisation has no plasmon up to 22 eV.", "For light polarised across c, the ε₂ of the transitions between bands is already over 1 at 0.3 eV, the lowest energy that is looked at, so no onset is given.", "At 633 nm, by axis, ε is −17 + 26i across c and −6.8 + 17i along c. Depending on the polarisation, it reflects 71% across c and 60% along c, a contrast of 11 points.", "The absorption of a small sphere of it in water has no strong, clear peak between 0.5 and 5 eV, but rises to 93 μm² per μm³ by 5 eV. The sphere's plasmon needs ε₁ near −3.5 and a small ε₂."]}, "run_times": {"this_property": ["r²SCAN single point with independent-particle optics (8 atoms, 432 k-points, 109 bands, k·p interpolation between the k-points): 53 s on 4 vCPUs (AMD EPYC)."]}}